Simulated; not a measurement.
{"formula": "RbBiZn2Br8", "space_group": "R-3", "property": "electric field gradients and quadrupole couplings", "method": {"name": "r²SCAN+rVV10", "program": "dft", "known_error": "In our tests on 74 crystals, 83 quadrupole couplings of various elements lay typically 10% from the measured ones, and within 25% four times in five, though small ones can be far off."}, "notes": ["The gradients are for atoms at rest. Vzz is the tensor's principal value of largest size. A coupling is the size of eQVzz/h, for the isotope's tabulated quadrupole moment Q (Stone, IAEA, INDC(NDS)-0833, 2021, and for Bi arXiv:2503.19488). A site's number counts its element's sites in the structure's order. The gradients are calculated with harder PAW data than usual, which can change the gradients at elements other than Bi by about a tenth.", "Spin–orbit coupling is left out, which can move the gradients at and beside Bi. In our tests it moved some heavy elements' by next to nothing, and Bi's in Bi₂Se₃ by over half.", "The remaining notes are on the crystal's structure and ground state.", "Without spin–orbit coupling, the gap in r²SCAN+rVV10 of a compound of Pb, Bi or Po can be far wider than the real one, as it is in PbTe and Bi₂Te₃.", "With spin–orbit coupling a gap in r²SCAN+rVV10 is usually too narrow, so it needn't be nearer the real one than the gap without."], "caution": "Some of these results are doubtful; see the notes after them.", "structure": {"cell": {"a": 6.731, "c": 28.974}, "sites": [["Rb", "3a", 0, 0, 0], ["Bi", "3b", 0, 0, 0.5], ["Zn", "6c", 0, 0, 0.2533], ["Br", "6c", 0, 0, 0.3334], ["Br", "18f", 0.0058, 0.3162, 0.8906]], "relaxed_in": "r²SCAN+rVV10", "starting_structure": "a calculated one from the Alexandria database"}, "values": {"sites": {"Rb": {"Vzz_1e21_V_per_m2": 1.57, "asymmetry": 0.0, "isotope": "87Rb", "quadrupole_coupling_size_MHz": 5.08, "highest_NQR_line_MHz": 2.54}, "Bi": {"Vzz_1e21_V_per_m2": -0.68, "asymmetry": 0.0, "Vzz_axis": "along c", "isotope": "209Bi", "quadrupole_coupling_size_MHz": 6.89, "highest_NQR_line_MHz": 1.15}, "Zn": {"Vzz_1e21_V_per_m2": -4.46, "asymmetry": 0.0, "isotope": "67Zn", "quadrupole_coupling_size_MHz": 13.2, "highest_NQR_line_MHz": 3.95}, "Br1": {"Vzz_1e21_V_per_m2": 28.8, "asymmetry": 0.0, "isotope": "79Br", "quadrupole_coupling_size_MHz": 215, "highest_NQR_line_MHz": 108}, "Br2": {"Vzz_1e21_V_per_m2": 26.1, "asymmetry": 0.88, "isotope": "79Br", "quadrupole_coupling_size_MHz": 194, "highest_NQR_line_MHz": 109}}}, "ground_state": {"method": "r²SCAN+rVV10", "program": "dft", "energy_above_hull_meV_per_atom": 33, "magnetic_order": "none"}, "notes_on_the_results": {"notes": ["By Löwdin's projections, Bi's p orbital along the axis of Vzz holds 0.66 electrons, and the two across it 0.65 each on average. These counts move charge from anions to cations, so they compare only between sites with like neighbours, and to about 0.03 electron. In our tests an imbalance of under 0.2 electron followed the gradient poorly.", "Where the asymmetry is near 1, Vzz's sign and axis say little."]}, "run_times": {"this_property": ["r²SCAN+rVV10 single point with electric field gradients (12 atoms, 108 k-points, 800 eV cutoff): 75 s on 4 vCPUs (Intel Xeon).", "r²SCAN+rVV10 single point (12 atoms, 108 k-points): 16 s on 4 vCPUs (AMD EPYC).", "Together these used 6.1 vCPU-minutes."]}}